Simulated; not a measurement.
{"material": "amorphous Ta₅₇Hf₂₉Al₁₄ oxide", "family": "optical oxide films and glasses", "design": {"base": "Ta", "second": "Al", "second_percent": 14, "third": "Hf", "third_percent": 29, "fourth": null, "fourth_percent": 0}, "nominal_atomic_percent": {"Al": 4.35, "Hf": 9.02, "O": 68.9, "Ta": 17.73}, "method": "One cell of this glass, which learned potentials quenched from the melt and DFT then relaxed. One cell's values scatter about the glass's. Springs kept the hot anions from pairing. So fast a quench leaves more disorder than a real glass has, and the composition may really crystallise or unmix. VASP then calculated the cells in r²SCAN+rVV10 at one k-point, without spin. A cell counts as relaxed if no force is over 0.15 eV/Å. A learned potential proposes how the ions follow a strain or a field, and directions in which it slides are pinned. That can leave one cell's modulus a fifth too high. The moduli are Voigt's averages, an upper bound. Neighbours are counted within 1.32 times the cation's usual distance to its three nearest anions, and their means are over the cations. The mean bond length averages each kind of bond's median. The formation energy is from the elements' crystals and molecules, whose runs had their own cutoff and k-meshes, with no correction. The electrons' responses are plain r²SCAN's. The spectrum is of independent electrons on a finer mesh, with the empty bands raised by HSE06's shift. Tauc's line is fitted where α is 30,000 to 200,000 per cm, and no gap is given where it ends well below the cells' lowest transitions. The index is at 633 nm, from ε∞ in a finite field, with that spectrum's dispersion.", "check_against_measurements": {"summary": "Against measurements on dense films and bulk glasses of oxides and oxynitrides, this method's mean error, and its root-mean-square error in a change, were: density 1% low and 5% (45 cases); Young's modulus 18% low and 21% (29 cases); index 1% high and 3% (34 cases); dielectric constant κ 3% low and 37% (76 cases); Tauc gap 13% low and 23% (31 cases, and 1 with no value). Over amorphous materials of all sorts, they were 1% high and 2% for 50 bond lengths, and 1% high and 13% for 53 coordination numbers. No formation energy or thermal conductivity was compared.", "properties": {"density": {"bar": "met", "least_change_taken_as_resolved": "12%"}, "Young's modulus": {"bar": "missed, with an error in a change of 21% (23% among films), against a bar of 11% and 64% for predicting no change", "least_change_taken_as_resolved": "26%"}, "refractive index": {"bar": "missed, with an error in a change of 4.1% among films, against a bar of 3.5% and 19% for predicting no change", "least_change_taken_as_resolved": "7%"}, "dielectric constant κ": {"bar": "missed, with an error in a change of 37% (45% among films), against a bar of 15% and 90% for predicting no change", "least_change_taken_as_resolved": "57%"}, "Tauc gap": {"bar": "missed, with an error in a change of 23%, against a bar of 9% and 39% for predicting no change", "least_change_taken_as_resolved": "26%"}, "mean bond length": {"bar": "missed, with an error in a change of 2.7% among films, against a bar of 2% and 22% for predicting no change", "least_change_taken_as_resolved": "4%"}, "mean coordination number": {"bar": "missed, with an error in a change of 13% (15% among films), against a bar of 10% and 69% for predicting no change", "least_change_taken_as_resolved": "17%"}}}, "atoms_in_the_cell": {"Al": 4, "Hf": 9, "O": 69, "Ta": 18}, "density_g_per_cm3": 7.956, "youngs_modulus_gpa": 116.742, "mean_coordination": 5.903, "mean_bond_length_angstrom": 2.006, "formation_energy_ev_per_atom": -3.233, "static_dielectric_constant": 16.386, "refractive_index": 2.079, "tauc_gap_ev": 4.808, "bulk_modulus_gpa": 100.211, "shear_modulus_gpa": 44.7, "electronic_dielectric_constant": 4.168, "hse06_gap_between_levels_at_gamma_ev": 4.622, "failures": [], "structure_from_the_learned_potential": {"cubic_cell_side_angstrom": 10.888, "positions_angstrom": {"Al": [[7.95, 5.295, 6.036], [2.156, 3.186, 5.689], [3.151, 4.536, 3.259], [10.696, 8.836, 5.93]], "Hf": [[0.777, 2.58, 2.635], [10.699, 5.567, 4.123], [10.735, 10.391, 0.226], [8.064, 1.288, 0.907], [6.893, 2.208, 6.989], [4.787, 6.488, 1.968], [1.6, 8.458, 3.467], [5.676, 0.419, 9.575], [4.458, 1.758, 4.207]], "O": [[2.075, 10.439, 3.782], [3.939, 5.984, 3.985], [0.766, 7.387, 5.266], [4.195, 7.267, 0.171], [0.503, 3.644, 0.922], [7.61, 4.239, 10.238], [3.337, 9.723, 1.217], [0.567, 8.08, 7.583], [0.953, 2.319, 4.737], [10.413, 9.398, 4.196], [2.654, 3.295, 7.356], [2.454, 3.648, 10.024], [9.755, 8.579, 10.632], [3.263, 9.85, 7.488], [10.711, 2.202, 6.893], [8.35, 3.46, 6.053], [8.541, 7.782, 1.621], [5.323, 8.355, 6.642], [8.277, 3.146, 1.635], [10.413, 10.475, 8.815], [9.199, 6.102, 5.202], [8.659, 0.843, 5.244], [1.548, 1.077, 8.707], [4.796, 10.518, 4.605], [7.826, 8.53, 8.837], [0.766, 8.862, 1.459], [6.614, 5.563, 1.965], [5.195, 9.324, 9.49], [6.361, 3.898, 7.875], [3.416, 6.62, 6.748], [10.101, 1.34, 3.328], [1.251, 6.598, 0.197], [5.43, 8.007, 3.545], [7.732, 10.503, 10.25], [4.839, 1.799, 8.318], [3.746, 1.063, 10.484], [7.295, 0.553, 2.687], [6.397, 1.659, 10.883], [8.202, 5.847, 7.718], [7.196, 6.742, 10.518], [2.849, 2.193, 2.605], [3.974, 4.766, 1.762], [9.917, 3.721, 3.894], [7.516, 9.459, 4.078], [9.847, 5.695, 10.779], [3.566, 3.552, 4.659], [1.201, 0.824, 1.266], [6.015, 2.159, 5.27], [3.172, 1.303, 5.686], [1.605, 9.742, 10.2], [8.631, 1.44, 8.179], [2.852, 7.499, 2.22], [6.332, 5.954, 5.542], [1.427, 4.482, 3.185], [1.085, 10.141, 6.323], [3.156, 8.434, 4.919], [10.588, 3.535, 9.229], [1.217, 5.593, 8.537], [2.676, 7.998, 9.035], [9.858, 1.337, 10.656], [6.326, 9.182, 1.296], [9.522, 5.576, 2.261], [5.314, 6.438, 8.69], [0.295, 7.048, 2.866], [1.176, 4.876, 5.8], [6.704, 0.127, 7.733], [4.806, 0.653, 2.397], [9.306, 10.463, 1.689], [9.178, 9.402, 6.634]], "Ta": [[6.927, 5.387, 8.916], [0.724, 4.727, 10.33], [4.51, 8.063, 8.315], [6.007, 9.921, 3.041], [7.72, 8.517, 0.016], [8.115, 4.911, 1.114], [10.294, 7.167, 1.17], [9.857, 2.346, 5.168], [3.027, 2.331, 8.849], [10.424, 1.758, 8.709], [4.906, 7.089, 5.19], [2.964, 10.291, 5.45], [9.034, 10.587, 3.648], [1.518, 9.612, 8.273], [3.133, 0.673, 1.33], [2.539, 8.12, 0.339], [1.576, 6.36, 6.924], [8.41, 10.12, 8.143]]}}, "structure_relaxed_by_dft": {"cubic_cell_side_angstrom": 10.824, "positions_angstrom": {"Al": [[7.934, 5.268, 6.021], [2.158, 3.124, 5.672], [3.14, 4.497, 3.212], [10.622, 8.734, 5.882]], "Hf": [[0.74, 2.57, 2.618], [10.653, 5.537, 4.084], [10.657, 10.331, 0.216], [8.024, 1.308, 0.934], [6.839, 2.168, 6.952], [4.756, 6.466, 1.938], [1.606, 8.442, 3.436], [5.638, 0.411, 9.537], [4.449, 1.783, 4.165]], "O": [[2.097, 10.427, 3.735], [3.918, 5.942, 3.952], [0.809, 7.329, 5.226], [4.18, 7.224, 0.125], [0.444, 3.623, 0.917], [7.572, 4.157, 10.2], [3.325, 9.659, 1.223], [0.529, 7.993, 7.533], [0.95, 2.283, 4.699], [10.382, 9.322, 4.155], [2.654, 3.31, 7.334], [2.444, 3.659, 10.008], [9.693, 8.523, 10.546], [3.242, 9.805, 7.455], [10.676, 2.248, 6.851], [8.311, 3.445, 6.01], [8.477, 7.779, 1.633], [5.307, 8.321, 6.6], [8.212, 3.142, 1.688], [10.347, 10.403, 8.741], [9.182, 6.097, 5.201], [8.629, 0.804, 5.251], [1.532, 1.104, 8.665], [4.785, 10.483, 4.607], [7.735, 8.437, 8.779], [0.752, 8.824, 1.435], [6.57, 5.531, 2.038], [5.156, 9.258, 9.451], [6.335, 3.886, 7.804], [3.424, 6.583, 6.707], [10.004, 1.326, 3.292], [1.232, 6.559, 0.191], [5.387, 7.971, 3.499], [7.688, 10.437, 10.161], [4.841, 1.806, 8.267], [3.716, 1.036, 10.408], [7.249, 0.554, 2.714], [6.345, 1.644, 0.037], [8.233, 5.787, 7.704], [7.159, 6.653, 10.515], [2.834, 2.22, 2.577], [3.961, 4.737, 1.714], [9.877, 3.689, 3.828], [7.464, 9.367, 4.076], [9.765, 5.678, 10.704], [3.556, 3.545, 4.636], [1.171, 0.824, 1.258], [6.018, 2.156, 5.208], [3.152, 1.331, 5.673], [1.604, 9.695, 10.136], [8.568, 1.412, 8.103], [2.825, 7.438, 2.188], [6.32, 5.913, 5.521], [1.422, 4.47, 3.146], [1.068, 10.057, 6.269], [3.151, 8.404, 4.875], [10.455, 3.542, 9.17], [1.215, 5.544, 8.493], [2.628, 7.929, 8.96], [9.78, 1.339, 10.581], [6.265, 9.153, 1.269], [9.471, 5.562, 2.25], [5.311, 6.378, 8.64], [0.315, 7.024, 2.847], [1.171, 4.815, 5.756], [6.629, 0.095, 7.664], [4.779, 0.661, 2.384], [9.233, 10.389, 1.669], [9.105, 9.29, 6.575]], "Ta": [[6.927, 5.331, 8.876], [0.695, 4.706, 10.259], [4.485, 7.988, 8.264], [5.958, 9.871, 3.037], [7.652, 8.472, 0.015], [8.043, 4.903, 1.123], [10.231, 7.139, 1.16], [9.792, 2.34, 5.139], [3.026, 2.344, 8.829], [10.363, 1.76, 8.648], [4.888, 7.041, 5.159], [2.964, 10.254, 5.437], [8.967, 10.496, 3.641], [1.483, 9.529, 8.213], [3.097, 0.678, 1.337], [2.521, 8.075, 0.318], [1.576, 6.298, 6.87], [8.334, 10.035, 8.074]]}}, "run_times": ["melt and quench on the learned potential PET-MAD-S 1.6 (with VASP's single points, to correct its pressure), 6 runs (99 to 100 atoms): 5,559 to 10,514 s each on 4 vCPUs (AMD EPYC).", "r²SCAN+rVV10 relaxation in VASP, 6 runs (99 to 100 atoms): 1,130 to 2,245 s each on 16 vCPUs (AMD EPYC, Intel Xeon).", "r²SCAN response to a field in VASP, 4 runs (99 to 100 atoms): 1,263 to 3,988 s each on 16 vCPUs (AMD EPYC, Intel Xeon).", "r²SCAN+rVV10 force constants in VASP, 4 runs (99 to 100 atoms): 452 to 1,654 s each on 16 vCPUs (AMD EPYC, Intel Xeon).", "r²SCAN+rVV10 elastic constants in VASP, 5 runs (99 to 100 atoms): 770 to 1,609 s each on 16 vCPUs (AMD EPYC, Intel Xeon).", "HSE06 levels in VASP, 4 runs (99 to 100 atoms): 280 to 321 s each on 16 vCPUs (AMD EPYC).", "r²SCAN optical spectrum in VASP, 4 runs (99 to 100 atoms): 437 to 731 s each on 16 vCPUs (AMD EPYC, Intel Xeon).", "r²SCAN+rVV10 elastic constants in VASP, with no result: 1,531 s on 16 vCPUs (AMD EPYC)."]}